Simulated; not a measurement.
{"material": "amorphous Ge₀.₇Si₀.₃O₂ on 4H-SiC", "family": "amorphous insulators on GaN and silicon carbide", "design": {"channel": "4H-SiC", "host": "Ge", "guest": "Si", "share": 0.3, "nitrogen": 0}, "what": "one periodic stack of amorphous Ge₀.₇Si₀.₃O₂ and 4H-SiC(0001), with two interfaces", "formula": "C120Ge25H24O84Si131", "method": "Quenched from the melt with the learned potential PET-MAD, and partly relaxed in r²SCAN with the channel's inner planes held. The barriers use this stack's line-up, HSE06 edges for the channel, and dielectric-dependent PBE0 edges for the vibrating glass. The channel is two mirrored halves, whose backs are capped with hydrogen and face each other across a gap.", "check_against_measurements": {"summary": "Barriers for holes were compared with 18 photoemission values from three groups, mostly of simple oxides on GaN. A change of insulator within one group's values was 0.63 eV off, against 1.03 eV for predicting no change, but among the metal oxides alone it was hardly better than predicting no change. Barriers for electrons failed the same check (1.6 eV off, no better than no change), and oxynitrides, the interface's own dipole and the other properties are unchecked.", "properties": {"barrier for holes": {"bar": "missed, with an error in a change of 0.63 eV, where 0.5 was allowed and predicting no change gives 1.03", "least_change_taken_as_resolved": "0.65 eV"}}, "failed": {"barrier for electrons": "an error in a change of 1.63 eV, against a bar of 0.50 and 1.60 for predicting no change"}}, "known_limit": "Against 12 measured cases on GaN and SiC, ten of this method's conduction edges were within about 0.8 eV, as often high as low. MgO's was about 3 eV too low, and that of an oxide of Al and Ti 1.5 eV too high. So a change in the barrier for electrons between insulators was no better than predicting none.", "caveats": ["By our own rule, a cell is partly crystallised if its cations' strongest Bragg peak is over half a perfect crystal's. Glassy ones have 0.15 to 0.4 of it, and some lie between.", "The hybrid's gaps of these glasses can miss those of real films by about 2 eV either way. Silica's is 9.9 eV against a measured 8.9 (Afanas'ev and Stesmans, 2000), and MgO's barriers on GaN are 2.3 eV for holes and 0.1 for electrons, against a measured 1.2 and 2.8 (Supardan and colleagues, 2019)."], "quench_ps": 13.8, "partly_crystallised": false, "strongest_bragg_peak_of_the_cations": 0.273, "barriers_ev": {"electrons": 0.246, "holes": 4.062}, "r2scan_gap_at_one_k_point_ev": 1.108, "largest_force_left_ev_angstrom": 0.244, "structure_from_learned_potential": {"lattice_angstrom": [[9.228, 5.328, 0.0], [-9.228, 5.328, 0.0], [0.0, 0.0, 46.979]], "sites_fractional": [["Si", 0.9943, 0.5008, 0.5834], ["Si", 0.1697, 0.8323, 0.5834], ["Si", 0.0025, 0.004, 0.5832], ["Si", 0.1685, 0.344, 0.5828], ["Si", 0.3382, 0.6693, 0.5811], ["Si", 0.334, 0.1689, 0.5826], ["Si", 0.4993, 0.4998, 0.5813], ["Si", 0.6666, 0.8331, 0.5829], ["Si", 0.5015, 0.0027, 0.5843], ["Si", 0.6643, 0.3341, 0.5819], ["Si", 0.8314, 0.6647, 0.5837], ["Si", 0.836, 0.1664, 0.5839], ["C", 0.1661, 0.6646, 0.5699], ["C", 0.3341, 0.0013, 0.5704], ["C", 0.1681, 0.1727, 0.5705], ["C", 0.3353, 0.5025, 0.5683], ["C", 0.5026, 0.838, 0.5696], ["C", 0.499, 0.3331, 0.5683], ["C", 0.6674, 0.6674, 0.5698], ["C", 0.8341, 0.0001, 0.5699], ["C", 0.6688, 0.1677, 0.5708], ["C", 0.8312, 0.5007, 0.5692], ["C", 0.0011, 0.8341, 0.5712], ["C", 0.9982, 0.3357, 0.5701], ["Si", 0.1661, 0.666, 0.5297], ["Si", 0.3336, 0.0002, 0.53], ["Si", 0.1669, 0.168, 0.53], ["Si", 0.3334, 0.5, 0.5289], ["Si", 0.5007, 0.8347, 0.5296], ["Si", 0.4997, 0.3331, 0.529], ["Si", 0.6671, 0.6669, 0.5296], ["Si", 0.8334, 0.0, 0.5298], ["Si", 0.6671, 0.1666, 0.5301], ["Si", 0.8329, 0.5001, 0.5295], ["Si", 0.0001, 0.8334, 0.5303], ["Si", 0.9994, 0.3337, 0.5299], ["C", 0.1667, 0.5, 0.5164], ["C", 0.3333, 0.8333, 0.5164], ["C", 0.1667, 1.0, 0.5164], ["C", 0.3333, 0.3333, 0.5164], ["C", 0.5, 0.6667, 0.5164], ["C", 0.5, 0.1667, 0.5164], ["C", 0.6667, 0.5, 0.5164], ["C", 0.8333, 0.8333, 0.5164], ["C", 0.6667, 1.0, 0.5164], ["C", 0.8333, 0.3333, 0.5164], ["C", 0.0, 0.6667, 0.5164], ["C", 0.0, 0.1667, 0.5164], ["Si", 0.1667, 0.5, 0.4761], ["Si", 0.3333, 0.8333, 0.4761], ["Si", 0.1667, 1.0, 0.4761], ["Si", 0.3333, 0.3333, 0.4761], ["Si", 0.5, 0.6667, 0.4761], ["Si", 0.5, 0.1667, 0.4761], ["Si", 0.6667, 0.5, 0.4761], ["Si", 0.8333, 0.8333, 0.4761], ["Si", 0.6667, 1.0, 0.4761], ["Si", 0.8333, 0.3333, 0.4761], ["Si", 0.0, 0.6667, 0.4761], ["Si", 0.0, 0.1667, 0.4761], ["C", 0.1667, 0.6667, 0.4627], ["C", 0.3333, 0.0, 0.4627], ["C", 0.1667, 0.1667, 0.4627], ["C", 0.3333, 0.5, 0.4627], ["C", 0.5, 0.8333, 0.4627], ["C", 0.5, 0.3333, 0.4627], ["C", 0.6667, 0.6667, 0.4627], ["C", 0.8333, 0.0, 0.4627], ["C", 0.6667, 0.1667, 0.4627], ["C", 0.8333, 0.5, 0.4627], ["C", 0.0, 0.8333, 0.4627], ["C", 0.0, 0.3333, 0.4627], ["Si", 0.1667, 0.6667, 0.4225], ["Si", 0.3333, 0.0, 0.4225], ["Si", 0.1667, 0.1667, 0.4225], ["Si", 0.3333, 0.5, 0.4225], ["Si", 0.5, 0.8333, 0.4225], ["Si", 0.5, 0.3333, 0.4225], ["Si", 0.6667, 0.6667, 0.4225], ["Si", 0.8333, 0.0, 0.4225], ["Si", 0.6667, 0.1667, 0.4225], ["Si", 0.8333, 0.5, 0.4225], ["Si", 0.0, 0.8333, 0.4225], ["Si", 0.0, 0.3333, 0.4225], ["C", 1.0, 0.5, 0.4093], ["C", 0.1667, 0.8333, 0.4093], ["C", 0.0, 0.0, 0.4093], ["C", 0.1667, 0.3333, 0.4093], ["C", 0.3333, 0.6667, 0.4093], ["C", 0.3333, 0.1667, 0.4093], ["C", 0.5, 0.5, 0.4093], ["C", 0.6667, 0.8333, 0.4093], ["C", 0.5, 1.0, 0.4093], ["C", 0.6667, 0.3333, 0.4093], ["C", 0.8333, 0.6667, 0.4093], ["C", 0.8333, 0.1667, 0.4093], ["Si", 1.0, 0.5, 0.3689], ["Si", 0.1667, 0.8333, 0.3689], ["Si", 0.0, 0.0, 0.3689], ["Si", 0.1667, 0.3333, 0.3689], ["Si", 0.3333, 0.6667, 0.3689], ["Si", 0.3333, 0.1667, 0.3689], ["Si", 0.5, 0.5, 0.3689], ["Si", 0.6667, 0.8333, 0.3689], ["Si", 0.5, 1.0, 0.3689], ["Si", 0.6667, 0.3333, 0.3689], ["Si", 0.8333, 0.6667, 0.3689], ["Si", 0.8333, 0.1667, 0.3689], ["C", 0.1667, 0.6667, 0.3555], ["C", 0.3333, 0.0, 0.3555], ["C", 0.1667, 0.1667, 0.3555], ["C", 0.3333, 0.5, 0.3555], ["C", 0.5, 0.8333, 0.3555], ["C", 0.5, 0.3333, 0.3555], ["C", 0.6667, 0.6667, 0.3555], ["C", 0.8333, 0.0, 0.3555], ["C", 0.6667, 0.1667, 0.3555], ["C", 0.8333, 0.5, 0.3555], ["C", 0.0, 0.8333, 0.3555], ["C", 0.0, 0.3333, 0.3555], ["H", 0.1667, 0.6667, 0.3327], ["H", 0.3333, 0.0, 0.3327], ["H", 0.1667, 0.1667, 0.3327], ["H", 0.3333, 0.5, 0.3327], ["H", 0.5, 0.8333, 0.3327], ["H", 0.5, 0.3333, 0.3327], ["H", 0.6667, 0.6667, 0.3327], ["H", 0.8333, 0.0, 0.3327], ["H", 0.6667, 0.1667, 0.3327], ["H", 0.8333, 0.5, 0.3327], ["H", 0.0, 0.8333, 0.3327], ["H", 0.0, 0.3333, 0.3327], ["Si", 0.9984, 0.5087, 0.0005], ["Si", 0.1629, 0.8327, 0.0003], ["Si", 0.0116, 0.0036, 0.9982], ["Si", 0.1514, 0.329, 0.9966], ["Si", 0.3348, 0.6722, 0.9989], ["Si", 0.3428, 0.1829, 0.9976], ["Si", 0.4944, 0.5083, 0.999], ["Si", 0.6691, 0.8458, 1.0], ["Si", 0.4968, 0.0048, 0.0011], ["Si", 0.6682, 0.3423, 0.0012], ["Si", 0.8329, 0.6673, 0.9996], ["Si", 0.8288, 0.1728, 0.0009], ["C", 0.1701, 0.6715, 0.0138], ["C", 0.3294, 0.007, 0.0122], ["C", 0.1712, 0.1745, 0.0116], ["C", 0.3243, 0.4993, 0.0116], ["C", 0.4995, 0.8381, 0.0138], ["C", 0.5016, 0.3442, 0.0134], ["C", 0.6655, 0.673, 0.0117], ["C", 0.8412, 0.0079, 0.0122], ["C", 0.6632, 0.171, 0.0143], ["C", 0.8323, 0.5041, 0.0151], ["C", 0.9984, 0.8349, 0.0137], ["C", 0.9967, 0.3385, 0.0131], ["Si", 0.1677, 0.6676, 0.0535], ["Si", 0.3321, 0.0016, 0.053], ["Si", 0.168, 0.1685, 0.0525], ["Si", 0.3308, 0.499, 0.0526], ["Si", 0.4996, 0.8337, 0.0536], ["Si", 0.4998, 0.3352, 0.0534], ["Si", 0.6665, 0.6675, 0.0528], ["Si", 0.8354, 0.0012, 0.053], ["Si", 0.6663, 0.1675, 0.0539], ["Si", 0.8332, 0.5007, 0.0541], ["Si", 0.9996, 0.8337, 0.0535], ["Si", 0.0001, 0.3345, 0.0533], ["C", 0.1667, 0.5, 0.0669], ["C", 0.3333, 0.8333, 0.0669], ["C", 0.1667, 1.0, 0.0669], ["C", 0.3333, 0.3333, 0.0669], ["C", 0.5, 0.6667, 0.0669], ["C", 0.5, 0.1667, 0.0669], ["C", 0.6667, 0.5, 0.0669], ["C", 0.8333, 0.8333, 0.0669], ["C", 0.6667, 1.0, 0.0669], ["C", 0.8333, 0.3333, 0.0669], ["C", 0.0, 0.6667, 0.0669], ["C", 0.0, 0.1667, 0.0669], ["Si", 0.1667, 0.5, 0.1072], ["Si", 0.3333, 0.8333, 0.1072], ["Si", 0.1667, 1.0, 0.1072], ["Si", 0.3333, 0.3333, 0.1072], ["Si", 0.5, 0.6667, 0.1072], ["Si", 0.5, 0.1667, 0.1072], ["Si", 0.6667, 0.5, 0.1072], ["Si", 0.8333, 0.8333, 0.1072], ["Si", 0.6667, 1.0, 0.1072], ["Si", 0.8333, 0.3333, 0.1072], ["Si", 0.0, 0.6667, 0.1072], ["Si", 0.0, 0.1667, 0.1072], ["C", 0.1667, 0.6667, 0.1206], ["C", 0.3333, 0.0, 0.1206], ["C", 0.1667, 0.1667, 0.1206], ["C", 0.3333, 0.5, 0.1206], ["C", 0.5, 0.8333, 0.1206], ["C", 0.5, 0.3333, 0.1206], ["C", 0.6667, 0.6667, 0.1206], ["C", 0.8333, 0.0, 0.1206], ["C", 0.6667, 0.1667, 0.1206], ["C", 0.8333, 0.5, 0.1206], ["C", 0.0, 0.8333, 0.1206], ["C", 0.0, 0.3333, 0.1206], ["Si", 0.1667, 0.6667, 0.1608], ["Si", 0.3333, 0.0, 0.1608], ["Si", 0.1667, 0.1667, 0.1608], ["Si", 0.3333, 0.5, 0.1608], ["Si", 0.5, 0.8333, 0.1608], ["Si", 0.5, 0.3333, 0.1608], ["Si", 0.6667, 0.6667, 0.1608], ["Si", 0.8333, 0.0, 0.1608], ["Si", 0.6667, 0.1667, 0.1608], ["Si", 0.8333, 0.5, 0.1608], ["Si", 0.0, 0.8333, 0.1608], ["Si", 0.0, 0.3333, 0.1608], ["C", 1.0, 0.5, 0.1741], ["C", 0.1667, 0.8333, 0.1741], ["C", 0.0, 0.0, 0.1741], ["C", 0.1667, 0.3333, 0.1741], ["C", 0.3333, 0.6667, 0.1741], ["C", 0.3333, 0.1667, 0.1741], ["C", 0.5, 0.5, 0.1741], ["C", 0.6667, 0.8333, 0.1741], ["C", 0.5, 1.0, 0.1741], ["C", 0.6667, 0.3333, 0.1741], ["C", 0.8333, 0.6667, 0.1741], ["C", 0.8333, 0.1667, 0.1741], ["Si", 1.0, 0.5, 0.2144], ["Si", 0.1667, 0.8333, 0.2144], ["Si", 0.0, 0.0, 0.2144], ["Si", 0.1667, 0.3333, 0.2144], ["Si", 0.3333, 0.6667, 0.2144], ["Si", 0.3333, 0.1667, 0.2144], ["Si", 0.5, 0.5, 0.2144], ["Si", 0.6667, 0.8333, 0.2144], ["Si", 0.5, 1.0, 0.2144], ["Si", 0.6667, 0.3333, 0.2144], ["Si", 0.8333, 0.6667, 0.2144], ["Si", 0.8333, 0.1667, 0.2144], ["C", 0.1667, 0.6667, 0.2278], ["C", 0.3333, 0.0, 0.2278], ["C", 0.1667, 0.1667, 0.2278], ["C", 0.3333, 0.5, 0.2278], ["C", 0.5, 0.8333, 0.2278], ["C", 0.5, 0.3333, 0.2278], ["C", 0.6667, 0.6667, 0.2278], ["C", 0.8333, 0.0, 0.2278], ["C", 0.6667, 0.1667, 0.2278], ["C", 0.8333, 0.5, 0.2278], ["C", 0.0, 0.8333, 0.2278], ["C", 0.0, 0.3333, 0.2278], ["H", 0.1667, 0.6667, 0.2506], ["H", 0.3333, 0.0, 0.2506], ["H", 0.1667, 0.1667, 0.2506], ["H", 0.3333, 0.5, 0.2506], ["H", 0.5, 0.8333, 0.2506], ["H", 0.5, 0.3333, 0.2506], ["H", 0.6667, 0.6667, 0.2506], ["H", 0.8333, 0.0, 0.2506], ["H", 0.6667, 0.1667, 0.2506], ["H", 0.8333, 0.5, 0.2506], ["H", 0.0, 0.8333, 0.2506], ["H", 0.0, 0.3333, 0.2506], ["O", 0.8159, 0.9508, 0.6622], ["O", 0.879, 0.0852, 0.7181], ["O", 0.0768, 0.4957, 0.8744], ["O", 0.4648, 0.5249, 0.715], ["O", 0.1851, 0.633, 0.6573], ["O", 0.9828, 0.9501, 0.856], ["O", 0.4992, 0.9955, 0.8449], ["O", 0.8126, 0.1804, 0.9666], ["O", 0.8462, 0.0278, 0.9253], ["Si", 0.5382, 0.3164, 0.9437], ["Ge", 0.3841, 0.3966, 0.8498], ["O", 0.8213, 0.6475, 0.6185], ["O", 0.7299, 0.7242, 0.827], ["O", 0.5932, 0.7408, 0.9207], ["O", 0.1785, 0.8237, 0.7291], ["Ge", 0.9419, 0.208, 0.9409], ["O", 0.3808, 0.2181, 0.9624], ["Ge", 0.4374, 0.6177, 0.94], ["Ge", 0.4812, 0.5153, 0.6785], ["O", 0.4927, 0.0095, 0.9673], ["O", 0.1817, 0.8233, 0.6175], ["O", 0.5394, 0.2038, 0.9208], ["Ge", 0.4949, 0.4416, 0.7805], ["Si", 0.6328, 0.9793, 0.8323], ["Ge", 0.5879, 0.9257, 0.7671], ["O", 0.3295, 0.9247, 0.6635], ["O", 0.6491, 0.3363, 0.6168], ["O", 0.5192, 0.302, 0.7675], ["O", 0.9883, 0.7968, 0.9249], ["Ge", 0.9196, 0.0279, 0.7497], ["O", 0.8017, 0.4387, 0.8848], ["Ge", 0.6764, 0.4994, 0.8898], ["O", 0.9296, 0.3085, 0.9133], ["O", 0.9865, 0.1482, 0.7788], ["Ge", 0.5331, 0.1967, 0.7414], ["O", 0.7366, 0.9009, 0.7584], ["O", 0.1096, 0.3008, 0.9614], ["O", 0.6034, 0.0888, 0.7546], ["Ge", 0.2428, 0.7214, 0.746], ["O", 0.2542, 0.9757, 0.7759], ["O", 0.0453, 0.4008, 0.8139], ["O", 0.6724, 0.5917, 0.7752], ["Ge", 0.9966, 0.2376, 0.6988], ["O", 0.3479, 0.1807, 0.6177], ["O", 0.5333, 0.4025, 0.8661], ["Si", 0.3293, 0.898, 0.8547], ["O", 0.6115, 0.1509, 0.6673], ["O", 0.2197, 0.2339, 0.8547], ["O", 0.4797, 0.5131, 0.9639], ["Ge", 0.2966, 0.4672, 0.7318], ["O", 0.4906, 0.4844, 0.6161], ["Ge", 0.7966, 0.8234, 0.8589], ["O", 0.1564, 0.3042, 0.7187], ["O", 0.3502, 0.6798, 0.9638], ["Si", 0.2065, 0.9801, 0.7425], ["O", 0.758, 0.6878, 0.8835], ["Si", 0.4993, 0.9937, 0.6535], ["O", 0.3588, 0.6706, 0.6154], ["Ge", 0.8046, 0.6687, 0.8016], ["O", 0.0207, 0.7323, 0.6616], ["O", 0.9778, 0.5037, 0.6184], ["O", 0.2208, 0.8118, 0.827], ["O", 0.5878, 0.4576, 0.9229], ["Si", 0.7302, 0.2979, 0.6848], ["O", 0.9953, 0.5324, 0.9671], ["Ge", 0.152, 0.068, 0.8728], ["O", 0.055, 0.2155, 0.6652], ["O", 0.1215, 0.6688, 0.7782], ["O", 0.6653, 0.8702, 0.9662], ["O", 0.8723, 0.347, 0.7732], ["Ge", 0.1384, 0.8342, 0.798], ["O", 0.6247, 0.6732, 0.6651], ["Ge", 0.497, 0.3367, 0.6319], ["O", 0.6657, 0.8267, 0.6173], ["O", 0.0155, 0.594, 0.9194], ["O", 0.8461, 0.6578, 0.9655], ["O", 0.3181, 0.772, 0.8754], ["O", 0.5057, 0.0078, 0.6189], ["O", 0.2723, 0.0048, 0.8647], ["O", 0.8787, 0.5607, 0.8133], ["Ge", 0.1256, 0.964, 0.9346], ["O", 0.4904, 0.3612, 0.668], ["Ge", 0.8959, 0.5746, 0.6426], ["O", 0.14, 0.8096, 0.9659], ["Ge", 0.9105, 0.2356, 0.7975], ["O", 0.563, 0.8838, 0.8031], ["O", 0.5411, 0.8717, 0.662], ["Ge", 0.4618, 0.0244, 0.9317], ["O", 0.4274, 0.7935, 0.7505], ["Si", 0.9917, 0.6715, 0.9478], ["O", 0.1393, 0.0956, 0.9088], ["O", 0.3135, 0.4836, 0.6672], ["Ge", 0.2639, 0.5874, 0.8804], ["Ge", 0.2465, 0.5322, 0.6389], ["O", 0.6506, 0.3009, 0.714], ["O", 0.0601, 0.9912, 0.7399], ["Ge", 0.9357, 0.093, 0.6407], ["Si", 0.9522, 0.4579, 0.899], ["O", 0.1664, 0.3735, 0.6173], ["O", 0.7753, 0.4459, 0.6663], ["O", 0.8454, 0.1595, 0.6188], ["O", 0.3548, 0.5438, 0.8541], ["O", 0.0499, 0.0143, 0.9641], ["O", 0.1997, 0.5626, 0.7286], ["O", 0.2823, 0.9539, 0.9229], ["O", 0.5733, 0.9647, 0.9176], ["O", 0.0122, 0.0196, 0.6179], ["O", 0.8873, 0.3113, 0.69], ["O", 0.4364, 0.3972, 0.8146], ["Si", 0.6761, 0.9095, 0.9325], ["Si", 0.6582, 0.8265, 0.6518], ["O", 0.3535, 0.1043, 0.7273], ["O", 0.6648, 0.3541, 0.9668], ["O", 0.3072, 0.5351, 0.9129], ["O", 0.972, 0.8225, 0.7911], ["Si", 0.1855, 0.7838, 0.6508], ["Ge", 0.979, 0.499, 0.7952], ["O", 0.3511, 0.46, 0.7662], ["O", 0.6932, 0.9118, 0.8561], ["O", 0.7683, 0.1337, 0.8205]]}, "structure_after_r2scan": {"lattice_angstrom": [[9.228, 5.328, 0.0], [-9.228, 5.328, 0.0], [0.0, 0.0, 46.979]], "sites_fractional": [["Si", 0.9934, 0.4966, 0.5834], ["Si", 0.1677, 0.8282, 0.5837], ["Si", 0.0005, 0.9988, 0.5831], ["Si", 0.1668, 0.3396, 0.583], ["Si", 0.3369, 0.6657, 0.5814], ["Si", 0.3319, 0.1647, 0.5829], ["Si", 0.4977, 0.497, 0.5816], ["Si", 0.6657, 0.8298, 0.5831], ["Si", 0.4997, 0.9986, 0.5844], ["Si", 0.6642, 0.3309, 0.5822], ["Si", 0.8298, 0.6598, 0.5845], ["Si", 0.835, 0.1632, 0.5838], ["C", 0.1652, 0.6617, 0.5702], ["C", 0.3324, 0.9976, 0.5707], ["C", 0.1663, 0.1686, 0.5707], ["C", 0.3338, 0.499, 0.5685], ["C", 0.5015, 0.8347, 0.5699], ["C", 0.4981, 0.3302, 0.5688], ["C", 0.6664, 0.6642, 0.5703], ["C", 0.8328, 0.9968, 0.57], ["C", 0.6674, 0.1644, 0.5711], ["C", 0.8304, 0.4973, 0.5694], ["C", 0.9994, 0.8297, 0.5715], ["C", 0.9973, 0.3322, 0.5701], ["Si", 0.166, 0.6654, 0.5298], ["Si", 0.3332, 0.9994, 0.53], ["Si", 0.1668, 0.1675, 0.53], ["Si", 0.3332, 0.4994, 0.529], ["Si", 0.5005, 0.8341, 0.5297], ["Si", 0.4995, 0.3327, 0.5292], ["Si", 0.667, 0.6663, 0.5298], ["Si", 0.8331, 0.9994, 0.5298], ["Si", 0.6669, 0.1661, 0.5301], ["Si", 0.8328, 0.4996, 0.5295], ["Si", 0.9996, 0.8323, 0.5303], ["Si", 0.9993, 0.3332, 0.5298], ["C", 0.1667, 0.5, 0.5164], ["C", 0.3333, 0.8333, 0.5164], ["C", 0.1667, 1.0, 0.5164], ["C", 0.3333, 0.3333, 0.5164], ["C", 0.5, 0.6667, 0.5164], ["C", 0.5, 0.1667, 0.5164], ["C", 0.6667, 0.5, 0.5164], ["C", 0.8333, 0.8333, 0.5164], ["C", 0.6667, 1.0, 0.5164], ["C", 0.8333, 0.3333, 0.5164], ["C", 0.0, 0.6667, 0.5164], ["C", 0.0, 0.1667, 0.5164], ["Si", 0.1667, 0.5, 0.4761], ["Si", 0.3333, 0.8333, 0.4761], ["Si", 0.1667, 1.0, 0.4761], ["Si", 0.3333, 0.3333, 0.4761], ["Si", 0.5, 0.6667, 0.4761], ["Si", 0.5, 0.1667, 0.4761], ["Si", 0.6667, 0.5, 0.4761], ["Si", 0.8333, 0.8333, 0.4761], ["Si", 0.6667, 1.0, 0.4761], ["Si", 0.8333, 0.3333, 0.4761], ["Si", 0.0, 0.6667, 0.4761], ["Si", 0.0, 0.1667, 0.4761], ["C", 0.1667, 0.6667, 0.4627], ["C", 0.3333, 0.0, 0.4627], ["C", 0.1667, 0.1667, 0.4627], ["C", 0.3333, 0.5, 0.4627], ["C", 0.5, 0.8333, 0.4627], ["C", 0.5, 0.3333, 0.4627], ["C", 0.6667, 0.6667, 0.4627], ["C", 0.8333, 0.0, 0.4627], ["C", 0.6667, 0.1667, 0.4627], ["C", 0.8333, 0.5, 0.4627], ["C", 0.0, 0.8333, 0.4627], ["C", 0.0, 0.3333, 0.4627], ["Si", 0.1667, 0.6667, 0.4225], ["Si", 0.3333, 0.0, 0.4225], ["Si", 0.1667, 0.1667, 0.4225], ["Si", 0.3333, 0.5, 0.4225], ["Si", 0.5, 0.8333, 0.4225], ["Si", 0.5, 0.3333, 0.4225], ["Si", 0.6667, 0.6667, 0.4225], ["Si", 0.8333, 0.0, 0.4225], ["Si", 0.6667, 0.1667, 0.4225], ["Si", 0.8333, 0.5, 0.4225], ["Si", 0.0, 0.8333, 0.4225], ["Si", 0.0, 0.3333, 0.4225], ["C", 1.0, 0.5, 0.4093], ["C", 0.1667, 0.8333, 0.4093], ["C", 0.0, 0.0, 0.4093], ["C", 0.1667, 0.3333, 0.4093], ["C", 0.3333, 0.6667, 0.4093], ["C", 0.3333, 0.1667, 0.4093], ["C", 0.5, 0.5, 0.4093], ["C", 0.6667, 0.8333, 0.4093], ["C", 0.5, 1.0, 0.4093], ["C", 0.6667, 0.3333, 0.4093], ["C", 0.8333, 0.6667, 0.4093], ["C", 0.8333, 0.1667, 0.4093], ["Si", 1.0, 0.5, 0.3689], ["Si", 0.1667, 0.8333, 0.3689], ["Si", 0.0, 0.0, 0.3689], ["Si", 0.1667, 0.3333, 0.3689], ["Si", 0.3333, 0.6667, 0.3689], ["Si", 0.3333, 0.1667, 0.3689], ["Si", 0.5, 0.5, 0.3689], ["Si", 0.6667, 0.8333, 0.3689], ["Si", 0.5, 1.0, 0.3689], ["Si", 0.6667, 0.3333, 0.3689], ["Si", 0.8333, 0.6667, 0.3689], ["Si", 0.8333, 0.1667, 0.3689], ["C", 0.1667, 0.6667, 0.3555], ["C", 0.3333, 0.0, 0.3555], ["C", 0.1667, 0.1667, 0.3555], ["C", 0.3333, 0.5, 0.3555], ["C", 0.5, 0.8333, 0.3555], ["C", 0.5, 0.3333, 0.3555], ["C", 0.6667, 0.6667, 0.3555], ["C", 0.8333, 0.0, 0.3555], ["C", 0.6667, 0.1667, 0.3555], ["C", 0.8333, 0.5, 0.3555], ["C", 0.0, 0.8333, 0.3555], ["C", 0.0, 0.3333, 0.3555], ["H", 0.1667, 0.6667, 0.3327], ["H", 0.3333, 0.0, 0.3327], ["H", 0.1667, 0.1667, 0.3327], ["H", 0.3333, 0.5, 0.3327], ["H", 0.5, 0.8333, 0.3327], ["H", 0.5, 0.3333, 0.3327], ["H", 0.6667, 0.6667, 0.3327], ["H", 0.8333, 0.0, 0.3327], ["H", 0.6667, 0.1667, 0.3327], ["H", 0.8333, 0.5, 0.3327], ["H", 0.0, 0.8333, 0.3327], ["H", 0.0, 0.3333, 0.3327], ["Si", 0.0016, 0.5057, 0.0005], ["Si", 0.1631, 0.8292, 0.001], ["Si", 0.0122, 0.998, 0.9982], ["Si", 0.1529, 0.3236, 0.9972], ["Si", 0.3369, 0.6678, 0.9992], ["Si", 0.3428, 0.176, 0.9984], ["Si", 0.4959, 0.5022, 0.9999], ["Si", 0.6698, 0.8402, 0.0007], ["Si", 0.4983, 0.9998, 0.0017], ["Si", 0.6688, 0.3371, 0.0019], ["Si", 0.8325, 0.6641, 0.0006], ["Si", 0.8296, 0.1681, 0.001], ["C", 0.1717, 0.6684, 0.0137], ["C", 0.3307, 0.0023, 0.0125], ["C", 0.1714, 0.1692, 0.0118], ["C", 0.3255, 0.4951, 0.0119], ["C", 0.5008, 0.834, 0.0141], ["C", 0.5021, 0.3391, 0.0138], ["C", 0.6657, 0.6687, 0.0124], ["C", 0.8417, 0.0038, 0.0122], ["C", 0.6645, 0.1671, 0.0144], ["C", 0.8344, 0.5007, 0.0148], ["C", 0.9985, 0.831, 0.0142], ["C", 0.9977, 0.3352, 0.0129], ["Si", 0.1681, 0.667, 0.0535], ["Si", 0.3321, 0.0006, 0.0532], ["Si", 0.1679, 0.1675, 0.0527], ["Si", 0.3307, 0.4982, 0.0528], ["Si", 0.4996, 0.8329, 0.0538], ["Si", 0.4998, 0.3343, 0.0537], ["Si", 0.6664, 0.6668, 0.0532], ["Si", 0.8357, 0.0006, 0.053], ["Si", 0.6665, 0.1668, 0.054], ["Si", 0.8336, 0.5, 0.0541], ["Si", 0.9994, 0.8332, 0.0537], ["Si", 0.0001, 0.334, 0.0532], ["C", 0.1667, 0.5, 0.0669], ["C", 0.3333, 0.8333, 0.0669], ["C", 0.1667, 1.0, 0.0669], ["C", 0.3333, 0.3333, 0.0669], ["C", 0.5, 0.6667, 0.0669], ["C", 0.5, 0.1667, 0.0669], ["C", 0.6667, 0.5, 0.0669], ["C", 0.8333, 0.8333, 0.0669], ["C", 0.6667, 1.0, 0.0669], ["C", 0.8333, 0.3333, 0.0669], ["C", 0.0, 0.6667, 0.0669], ["C", 0.0, 0.1667, 0.0669], ["Si", 0.1667, 0.5, 0.1072], ["Si", 0.3333, 0.8333, 0.1072], ["Si", 0.1667, 1.0, 0.1072], ["Si", 0.3333, 0.3333, 0.1072], ["Si", 0.5, 0.6667, 0.1072], ["Si", 0.5, 0.1667, 0.1072], ["Si", 0.6667, 0.5, 0.1072], ["Si", 0.8333, 0.8333, 0.1072], ["Si", 0.6667, 1.0, 0.1072], ["Si", 0.8333, 0.3333, 0.1072], ["Si", 0.0, 0.6667, 0.1072], ["Si", 0.0, 0.1667, 0.1072], ["C", 0.1667, 0.6667, 0.1206], ["C", 0.3333, 0.0, 0.1206], ["C", 0.1667, 0.1667, 0.1206], ["C", 0.3333, 0.5, 0.1206], ["C", 0.5, 0.8333, 0.1206], ["C", 0.5, 0.3333, 0.1206], ["C", 0.6667, 0.6667, 0.1206], ["C", 0.8333, 0.0, 0.1206], ["C", 0.6667, 0.1667, 0.1206], ["C", 0.8333, 0.5, 0.1206], ["C", 0.0, 0.8333, 0.1206], ["C", 0.0, 0.3333, 0.1206], ["Si", 0.1667, 0.6667, 0.1608], ["Si", 0.3333, 0.0, 0.1608], ["Si", 0.1667, 0.1667, 0.1608], ["Si", 0.3333, 0.5, 0.1608], ["Si", 0.5, 0.8333, 0.1608], ["Si", 0.5, 0.3333, 0.1608], ["Si", 0.6667, 0.6667, 0.1608], ["Si", 0.8333, 0.0, 0.1608], ["Si", 0.6667, 0.1667, 0.1608], ["Si", 0.8333, 0.5, 0.1608], ["Si", 0.0, 0.8333, 0.1608], ["Si", 0.0, 0.3333, 0.1608], ["C", 1.0, 0.5, 0.1741], ["C", 0.1667, 0.8333, 0.1741], ["C", 0.0, 0.0, 0.1741], ["C", 0.1667, 0.3333, 0.1741], ["C", 0.3333, 0.6667, 0.1741], ["C", 0.3333, 0.1667, 0.1741], ["C", 0.5, 0.5, 0.1741], ["C", 0.6667, 0.8333, 0.1741], ["C", 0.5, 1.0, 0.1741], ["C", 0.6667, 0.3333, 0.1741], ["C", 0.8333, 0.6667, 0.1741], ["C", 0.8333, 0.1667, 0.1741], ["Si", 1.0, 0.5, 0.2144], ["Si", 0.1667, 0.8333, 0.2144], ["Si", 0.0, 0.0, 0.2144], ["Si", 0.1667, 0.3333, 0.2144], ["Si", 0.3333, 0.6667, 0.2144], ["Si", 0.3333, 0.1667, 0.2144], ["Si", 0.5, 0.5, 0.2144], ["Si", 0.6667, 0.8333, 0.2144], ["Si", 0.5, 1.0, 0.2144], ["Si", 0.6667, 0.3333, 0.2144], ["Si", 0.8333, 0.6667, 0.2144], ["Si", 0.8333, 0.1667, 0.2144], ["C", 0.1667, 0.6667, 0.2278], ["C", 0.3333, 0.0, 0.2278], ["C", 0.1667, 0.1667, 0.2278], ["C", 0.3333, 0.5, 0.2278], ["C", 0.5, 0.8333, 0.2278], ["C", 0.5, 0.3333, 0.2278], ["C", 0.6667, 0.6667, 0.2278], ["C", 0.8333, 0.0, 0.2278], ["C", 0.6667, 0.1667, 0.2278], ["C", 0.8333, 0.5, 0.2278], ["C", 0.0, 0.8333, 0.2278], ["C", 0.0, 0.3333, 0.2278], ["H", 0.1667, 0.6667, 0.2506], ["H", 0.3333, 0.0, 0.2506], ["H", 0.1667, 0.1667, 0.2506], ["H", 0.3333, 0.5, 0.2506], ["H", 0.5, 0.8333, 0.2506], ["H", 0.5, 0.3333, 0.2506], ["H", 0.6667, 0.6667, 0.2506], ["H", 0.8333, 0.0, 0.2506], ["H", 0.6667, 0.1667, 0.2506], ["H", 0.8333, 0.5, 0.2506], ["H", 0.0, 0.8333, 0.2506], ["H", 0.0, 0.3333, 0.2506], ["O", 0.8101, 0.951, 0.6627], ["O", 0.8882, 0.0471, 0.7193], ["O", 0.0713, 0.4987, 0.88], ["O", 0.4693, 0.5046, 0.7147], ["O", 0.1822, 0.6209, 0.6575], ["O", 0.9916, 0.8964, 0.8569], ["O", 0.5096, 0.9508, 0.8446], ["O", 0.8149, 0.1705, 0.9664], ["O", 0.8518, 0.0077, 0.9263], ["Si", 0.5357, 0.298, 0.9446], ["Ge", 0.3704, 0.3509, 0.8509], ["O", 0.8176, 0.6363, 0.6195], ["O", 0.7401, 0.6712, 0.8276], ["O", 0.5939, 0.7226, 0.9212], ["O", 0.1846, 0.7733, 0.7312], ["Ge", 0.9447, 0.1874, 0.9418], ["O", 0.3797, 0.2027, 0.963], ["Ge", 0.4394, 0.6027, 0.9412], ["Ge", 0.4852, 0.5096, 0.678], ["O", 0.4965, 0.998, 0.9679], ["O", 0.176, 0.815, 0.618], ["O", 0.5428, 0.1869, 0.922], ["Ge", 0.4961, 0.3819, 0.7822], ["Si", 0.6416, 0.9319, 0.8322], ["Ge", 0.5969, 0.8774, 0.7668], ["O", 0.3227, 0.9112, 0.664], ["O", 0.6504, 0.3335, 0.6174], ["O", 0.5232, 0.2377, 0.7727], ["O", 0.0042, 0.7699, 0.9229], ["Ge", 0.9291, 0.9819, 0.7497], ["O", 0.7788, 0.3781, 0.8796], ["Ge", 0.6692, 0.4534, 0.8901], ["O", 0.9363, 0.2851, 0.913], ["O", 0.9963, 0.0938, 0.78], ["Ge", 0.5401, 0.1505, 0.743], ["O", 0.746, 0.8537, 0.7583], ["O", 0.1101, 0.2884, 0.9621], ["O", 0.6112, 0.0393, 0.7538], ["Ge", 0.2495, 0.6715, 0.7477], ["O", 0.2586, 0.9253, 0.7775], ["O", 0.0528, 0.3482, 0.8161], ["O", 0.6746, 0.5297, 0.7765], ["Ge", 0.9958, 0.2007, 0.6992], ["O", 0.3455, 0.1754, 0.6181], ["O", 0.5181, 0.3605, 0.8678], ["Si", 0.3414, 0.86, 0.8556], ["O", 0.6071, 0.1334, 0.6682], ["O", 0.2134, 0.1808, 0.8538], ["O", 0.4812, 0.4992, 0.9647], ["Ge", 0.3004, 0.417, 0.7317], ["O", 0.4878, 0.4802, 0.6166], ["Ge", 0.8048, 0.7747, 0.8592], ["O", 0.1605, 0.2588, 0.7173], ["O", 0.3545, 0.6708, 0.964], ["Si", 0.2127, 0.9306, 0.7441], ["O", 0.7559, 0.643, 0.8847], ["Si", 0.4918, 0.9797, 0.6535], ["O", 0.3581, 0.665, 0.6158], ["Ge", 0.8096, 0.6103, 0.8023], ["O", 0.0141, 0.7146, 0.6622], ["O", 0.975, 0.4927, 0.6186], ["O", 0.2273, 0.766, 0.8291], ["O", 0.5813, 0.434, 0.9228], ["Si", 0.7316, 0.2734, 0.6863], ["O", 0.0064, 0.5317, 0.9666], ["Ge", 0.1585, 0.022, 0.874], ["O", 0.057, 0.1986, 0.6647], ["O", 0.1364, 0.6198, 0.7809], ["O", 0.666, 0.8549, 0.9665], ["O", 0.8904, 0.2974, 0.7736], ["Ge", 0.1446, 0.7835, 0.7997], ["O", 0.6296, 0.6722, 0.6665], ["Ge", 0.4958, 0.3315, 0.6312], ["O", 0.6664, 0.8228, 0.6177], ["O", 0.8957, 0.515, 0.922], ["O", 0.8402, 0.6527, 0.9662], ["O", 0.3341, 0.7395, 0.8772], ["O", 0.5015, 0.0002, 0.6192], ["O", 0.2874, 0.9699, 0.8651], ["O", 0.8856, 0.5039, 0.814], ["Ge", 0.1334, 0.935, 0.9373], ["O", 0.4995, 0.3588, 0.6676], ["Ge", 0.8897, 0.5568, 0.6429], ["O", 0.1345, 0.8047, 0.9665], ["Ge", 0.9236, 0.1845, 0.7984], ["O", 0.5726, 0.8377, 0.8028], ["O", 0.5321, 0.8564, 0.6622], ["Ge", 0.4696, 0.0075, 0.9322], ["O", 0.4335, 0.7399, 0.7519], ["Si", 0.9658, 0.6418, 0.9474], ["O", 0.1471, 0.0607, 0.9092], ["O", 0.3166, 0.4788, 0.6677], ["Ge", 0.2553, 0.5519, 0.8831], ["Ge", 0.2476, 0.5243, 0.6389], ["O", 0.6524, 0.2691, 0.7165], ["O", 0.0661, 0.9405, 0.7408], ["Ge", 0.9328, 0.0849, 0.6397], ["Si", 0.9225, 0.4181, 0.8996], ["O", 0.165, 0.3655, 0.6178], ["O", 0.7868, 0.4263, 0.6687], ["O", 0.8452, 0.1562, 0.6189], ["O", 0.3234, 0.4856, 0.8562], ["O", 0.0508, 0.0002, 0.9639], ["O", 0.1966, 0.5058, 0.7328], ["O", 0.2903, 0.9274, 0.9234], ["O", 0.5843, 0.9531, 0.9179], ["O", 0.0059, 0.0063, 0.6179], ["O", 0.8803, 0.271, 0.6931], ["O", 0.4337, 0.3683, 0.8159], ["Si", 0.681, 0.8913, 0.9329], ["Si", 0.656, 0.8209, 0.6519], ["O", 0.3598, 0.0568, 0.7295], ["O", 0.6642, 0.3441, 0.9675], ["O", 0.3053, 0.507, 0.9152], ["O", 0.9764, 0.7629, 0.7913], ["Si", 0.1789, 0.7703, 0.6509], ["Ge", 0.9907, 0.4473, 0.7963], ["O", 0.351, 0.3827, 0.7643], ["O", 0.7023, 0.8634, 0.8555], ["O", 0.7781, 0.0859, 0.8206]]}, "definitions": "The barrier for holes is the channel's valence edge less the insulator's, and that for electrons is the insulator's conduction edge less the channel's. By our own rule, the glass's valence edge passes over one filled level for every 20 anions, which in oxides usually puts it 0.2 to 0.7 eV under the highest, and with nitrogen can put it further. Its conduction edge passes over up to as many empty levels that are spread over fewer than ten atoms.", "run_times": ["r²SCAN and HSE06 on the channel's crystal (8 atoms): 8 s on 16 vCPUs (Intel Xeon).", "melt, quench and vibrations of the glass with PET-MAD, 6 runs (111 atoms): 1,515 to 1,641 s each on 4 vCPUs (AMD EPYC).", "r²SCAN relaxation of the glass in the DFT code, 6 runs (111 atoms): 100 to 684 s each on 16 vCPUs (AMD EPYC).", "levels of the glass in the DFT code, once with HSE06 and twice with dielectric-dependent PBE0, 6 runs (111 atoms): 326 to 715 s each on 16 vCPUs (AMD EPYC, Intel Xeon).", "melt and quench of the insulator on the channel with PET-MAD, 10 runs (288 atoms): 1,111 to 2,542 s each on 16 vCPUs (AMD EPYC).", "r²SCAN relaxation of the stack in the DFT code, 10 runs (384 atoms): 179 to 761 s each on 16 vCPUs (AMD EPYC, Intel Xeon)."]}